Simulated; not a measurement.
{"formula": "Y8Si3PTe4", "space_group": "R-3m", "property": "relaxed structure and formation energy", "method": {"name": "r²SCAN+rVV10", "program": "dft"}, "notes": ["A learned potential took the relaxation's first steps, and DFT finished it. No distortion of lower symmetry was looked for, except any that an order of spins or orbitals brings, so the crystal may be unstable against one.", "The values with spin–orbit coupling rest on a further run, with no atom moved. All the others leave it out.", "The hull is built from a list of measured and predicted phases of these elements, in the same method. Most of those were relaxed by a learned potential and then loosely by DFT, which in a few left the potential's cell as it was.", "In our tests the cohesive energies of 22 transition metals missed by 0.4 eV per atom on average, and a compound carries its elements' errors in proportion.", "The states at the Fermi level are averaged over about 0.1 eV.", "A label such as Y1 counts that element's sites, in the structure's order.", "Our list of phases has no other structure of this formula, so none was compared."], "values": {"formation_energy_eV_per_atom": -1.452, "energy_above_hull_meV_per_atom": 2, "cohesive_energy_eV_per_atom": 5.38, "band_gap_eV": 0.0, "states_at_fermi_level_per_eV_per_atom": 0.18, "unenhanced_sommerfeld_coefficient_mJ_per_K2_per_mol_of_atoms": 0.41, "density_g_per_cm3": 5.16, "volume_Å3_per_atom": 26.86, "magnetic_order": "none", "formation_energy_with_spin_orbit_eV_per_atom": -1.449, "band_gap_with_spin_orbit_eV": 0.0, "states_at_fermi_level_with_spin_orbit_per_eV_per_atom": 0.18, "dimensions_of_bonding": 3, "is_polar": false, "nearest_neighbours_Å": {"Y–P": 2.86, "Y–Si": 2.86, "Y–Te": 3.13}, "neighbours": {"Y1": "3 Si at 2.88 Å and 3 Te at 3.13 Å", "Y2": "2 Si at 2.86 Å, 1 P at 2.86 Å and 3 Te at 3.14 Å", "Si": "6 Y (4 at 2.86 and 2 at 2.88 Å) [octahedron, angles 86 to 94°]", "P": "6 Y at 2.86 Å [PY₆ octahedron, angles 86 to 94°]", "Te1": "6 Y at 3.14 Å [TeY₆ octahedron, angles 84 to 96°]", "Te2": "6 Y (2 at 3.13 and 4 at 3.14 Å) [TeY₆ octahedron, angles 84 to 96°]"}, "shortest_distances_of_other_pairs_Å": {"Y–Y": 3.9}, "lowest_mixture_of_other_formulas": [{"formula": "Y3SiTe2", "space_group": "Fddd", "share_of_atoms": 0.656, "formation_energy_eV_per_atom": -1.46, "structure_is_by_analogy": true}, {"formula": "Y3P2Te", "space_group": "P6_3/mmc", "share_of_atoms": 0.188, "formation_energy_eV_per_atom": -1.874, "structure_is_by_analogy": true}, {"formula": "YSi", "space_group": "Cmcm", "share_of_atoms": 0.156, "formation_energy_eV_per_atom": -0.925, "structure_is_from": "the Materials Project"}], "energy_above_that_mixture_meV_per_atom": 2}, "structure": {"cell": {"a": 8.39, "c": 21.151}, "sites": [["Y", "6c", 0, 0, 0.2399], ["Y", "18h", 0.1667, 0.8333, 0.5722], ["Si", "9d", 0.5, 0, 0.5], ["P", "3b", 0, 0, 0.5], ["Te", "3a", 0, 0, 0], ["Te", "9e", 0.5, 0, 0]], "relaxed_in": "r²SCAN+rVV10", "before_relaxation": {"source": "a calculated one from the Alexandria database", "space_group": "R-3m", "cell": {"a": 8.404, "c": 21.272}, "sites": [["Y", "6c", 0, 0, 0.2399], ["Y", "18h", 0.1666, 0.8334, 0.572], ["Si", "9d", 0.5, 0, 0.5], ["P", "3b", 0, 0, 0.5], ["Te", "3a", 0, 0, 0], ["Te", "9e", 0.5, 0, 0]]}}, "notes_on_the_results": {"notes": ["Through its 3 Te, Y1 shares edges with 3 Y, and corners with 9 Y (Y–Te–Y 84 to 180°). Through its 1 P and 3 Te, Y2 shares edges with 5 Y, and corners with 10 Y (Y–P/Te–Y 84 to 180°). That count leaves out Si.", "The formation energy is relative to hcp Y (ferromagnetic in r²SCAN+rVV10, unlike the real metal; the moments lower that metal by about 40 meV per Y atom), diamond Si, black P (measured enthalpies usually start from red P or else from white P, which lies higher) and trigonal Te.", "The relaxed crystal is itself among the listed phases, one from Alexandria.", "No lower state came from starting with parallel spins."], "on_the_method": {"known_error": "On compounds with a large volume per atom in our tests, it missed measured formation enthalpies by 0.06 eV per atom and volumes by 1.7% on average. Its competing phases and elements may have used any of our builds. Put on one zero, their energies agreed within 0.13 meV per atom in nine of ten, but about one magnetic run in fifty ended in another state."}}, "run_times": {"relaxation_and_ground_state": ["The learned potential PET-MAD, first guess at the structure, which DFT may not use (16 atoms): 15 s on 4 vCPUs (AMD EPYC).", "r²SCAN+rVV10 single point, 2 runs (16 atoms): 14 s (108 k-points, light settings) and 19 s (3×3×3 k-mesh, spin-polarised) on 4 vCPUs (AMD EPYC).", "r²SCAN+rVV10 single point, 3 runs (16 atoms): from 7 s (108 k-points, spin-polarised, light settings) to 20 s (8×8×8 k-mesh) on 16 vCPUs (AMD EPYC), summing to 36 s.", "r²SCAN+rVV10 relaxation (16 atoms, 108 k-points, 4 steps): 13 s on 16 vCPUs (AMD EPYC).", "r²SCAN+rVV10 single point with band energies (16 atoms, 5×5×5 k-mesh, bands at 65 k-points): 13 s on 16 vCPUs (AMD EPYC).", "r²SCAN+rVV10 single point with density of states (16 atoms, 50 k-points, 400-point k-mesh for the density of states): 12 s on 16 vCPUs (AMD EPYC).", "r²SCAN+rVV10+SOC single point with density of states (16 atoms, 50 k-points, 400-point k-mesh for the density of states): 32 s on 16 vCPUs (AMD EPYC).", "Together these used 31 vCPU-minutes."]}}